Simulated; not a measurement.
{"formula": "Sr2Zn2O2SeS", "space_group": "P3m1", "property": "refractive index and optical absorption", "method": {"name": "r²SCAN by independent particles, moved to HSE06's gap, without excitons, local fields, phonons or spin–orbit coupling", "program": "dft", "known_error": "In our tests on 54 crystals with direct gaps over 1.2 eV, it missed the refractive index measured below the gap by 3% on average, while Abbe numbers were about a quarter too high, and absorption near the edge was often only half the measured."}, "notes": ["The onsets share the error of HSE06's gap. In our tests on 150 semiconductors to which it gave 1 to 4 eV, HSE06 missed the measured gap by 0.3 eV on average, and was up to about 1 eV too narrow in ionic ones.", "The remaining notes are on the crystal's structure and ground state.", "The gap in r²SCAN is typically 20 to 30% too narrow, by our tests."], "caution": "Some of these results are doubtful; see the notes after them.", "values": {"refractive_index_at_long_wavelengths": 2.12, "electronic_permittivity": 4.5, "refractive_index_at_589_nm": 2.2, "refractive_index_at_589_nm_by_polarisation": {"across c": 2.26, "along c": 2.08}, "birefringence_at_long_wavelengths": 0.149, "birefringence_at_589_nm": 0.184, "abbe_number": 18, "onset_of_direct_absorption_at_1_per_μm_eV": 3.22, "onset_above_band_gap_eV": 0.12, "onset_of_direct_absorption_at_10_per_μm_eV": 3.95, "direct_absorption_at_589_nm_per_μm": 0, "efficiency_of_an_ideal_solar_cell_0.5_μm_thick_by_direct_absorption_percent": 2.3}, "structure": {"cell": {"a": 3.968, "c": 11.684}, "sites": [["Sr", "1a", 0, 0, 0], ["Sr", "1b", "1/3", "2/3", 0.4887], ["Zn", "1c", "2/3", "1/3", 0.2643], ["Zn", "1c", "2/3", "1/3", 0.7754], ["O", "1c", "2/3", "1/3", 0.4257], ["O", "1c", "2/3", "1/3", 0.9369], ["Se", "1a", 0, 0, 0.6931], ["S", "1b", "1/3", "2/3", 0.1945]], "relaxed_in": "r²SCAN", "starting_structure": "a calculated one from the Open Quantum Materials Database"}, "ground_state": {"method": "r²SCAN", "program": "dft", "energy_above_hull_meV_per_atom": 3, "magnetic_order": "none"}, "notes_on_the_results": {"notes": ["Every transition is moved up by 0.57 eV, which makes the least direct gap 3.10 eV, as in HSE06. That is also its band gap.", "The transition across r²SCAN's least direct gap, at Γ, is allowed: its Kane energy 2|p|²/m is 2.39 eV, as a mean over polarisations (3.6 across c and 0.00 along c). That is summed over the 2 transitions within about 0.03 eV of the lowest.", "Some polarisation reaches 1 per μm at 3.16 eV, and at 3.52 eV all of them do, a spread of 0.36 eV. By axis, it is first reached at 3.16 eV across c and 3.52 eV along c. In between, the strongest absorption falls back to 1.6 per μm, at 3.51 eV.", "Up to 10 eV, the mean ε₂, smoothed, has peaks of 6.5 at 5.5 eV, 7.9 at 6.6 eV and 8.6 at 7.5 eV.", "Sunlight (AM1.5G) offers 1.3 mA/cm² above the band gap of 3.10 eV, of which a film 500 nm thick on a mirror, with no reflection at its front, absorbs 0.9. With only the radiative loss of a perfect absorber with that gap, a film's efficiency would be 2.3%.", "Spin–orbit coupling, which is left out, narrows the least direct gap by 0.13 eV, and may move the onsets by as much."]}, "run_times": {"this_property": ["HSE06 single point (8 atoms, 72 k-points): 14 s on 16 vCPUs (AMD EPYC).", "r²SCAN single point with independent-particle optics, 2 runs (8 atoms, 144 k-points): 15 s (1 k-point for the optics, 26 empty bands) and 2.8 min (42 empty bands) on 4 vCPUs (AMD EPYC).", "Together these used 16 vCPU-minutes."]}}